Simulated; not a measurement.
{"formula": "Mg2Mo3O8", "space_group": "P6_3mc", "property": "band gap under pressure", "method": {"name": "r²SCAN+U (U = 2.7 eV on Mo), from cells of slightly less and more volume with the shape and atoms relaxed, at 0 K", "program": "dft", "known_error": "In our tests of r²SCAN on nine mostly stiff crystals without moments, the gap's dE/d ln V was on average 1.0 eV from the measured one and its dE/dP 7 meV per GPa, though a soft crystal's error per GPa can be many times that."}, "notes": ["The remaining notes are on the crystal's structure and ground state.", "In our tests on oxides, the gap in r²SCAN with a U missed measured ones by 0.5 eV on average, and was about as often too wide as too narrow.", "A U works against bonds between atoms of Mo or W, and favours moments in their place: in our tests with r²SCAN, it removed the pairs of MoO₂'s measured structure, and took the real La₂Mo₂O₇ from 9 to 67 meV per atom above the hull. This crystal has such bonds, so its energy above the hull is probably too high."], "caution": "Some of these results are doubtful; see the notes after them.", "structure": {"cell": {"a": 5.764, "c": 9.909}, "sites": [["Mg", "2b", "1/3", "2/3", 0], ["Mg", "2b", "1/3", "2/3", 0.4347], ["Mo", "6c", 0.1456, 0.8544, 0.6964], ["O", "2a", 0, 0, 0.0532], ["O", "2b", "1/3", "2/3", 0.8021], ["O", "6c", 0.1678, 0.8322, 0.3129], ["O", "6c", 0.4873, 0.5127, 0.5801]], "relaxed_in": "r²SCAN+U (U = 2.7 eV on Mo)", "starting_structure": "a measured one from the Crystallography Open Database"}, "values": {"gap_slope_with_pressure_meV_per_GPa": 2.5, "gap_slope_with_log_volume_eV": -0.43, "least_direct_gap_slope_with_log_volume_eV": -0.44, "hydrostatic_bulk_modulus_GPa": 175}, "ground_state": {"method": "r²SCAN+U", "program": "dft", "energy_above_hull_meV_per_atom": 68, "band_gap_eV": 2.5, "magnetic_order": "none"}, "notes_on_the_results": {"notes": ["With 2% less and more volume (steps of 0.02 in ln V), and the shape and atoms relaxed, the pressure changes by +3.66 and −3.33 GPa, which is a bulk modulus of 175 GPa. Each 1% of volume changes a by 0.25% and c by 0.50%.", "The r²SCAN+U gap changes by +8 meV when squeezed and by −9 meV when stretched, so dE/d ln V is −0.43 eV and dE/dP is 2.5 meV per GPa.", "The gap stays direct, so the least direct gap has nearly the same slope.", "A slope of under 1 eV in the volume is within the method's error, so even its sign is unsure."]}, "run_times": {"this_property": ["r²SCAN+U relaxation in a fixed cell, 5 runs (26 atoms, 196 k-points): from 24 s (3 steps) to 2.5 min (7 steps) on 16 vCPUs (AMD EPYC), summing to 5.9 min.", "r²SCAN+U single point with band energies, 3 runs (26 atoms, 196 k-points, bands at 35 k-points): 32 to 40 s each on 16 vCPUs (AMD EPYC), summing to 1.8 min.", "Together these used 2.1 vCPU-hours."]}}